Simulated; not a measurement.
{"formula": "Y0.75La0.25B6", "space_group": "Pm-3m", "property": "random alloy", "of": {"alloy": "Y1-xLaxB6", "x": 0.25}, "method": {"name": "r²SCAN on a special quasirandom cell of 112 atoms, at 0 K and without the entropy of mixing", "program": "The DFT code, and icet 4.0 for the arrangement", "known_error": "We have no test on such alloys, and in our tests on eight alloys of two metals, the mixing energy missed the measured or fitted one by 17 meV per atom on average, and by 48 in Cu–Au."}, "notes": ["In our tests two codes' mixing energies differed by up to 1.3 meV per atom, which here would be 0.05 eV in the interaction parameter.", "Neither end member was found to have moments, and the cell was calculated without spin.", "The cell holds only 4 La atoms, so it is a rough stand-in for a random alloy.", "The distances are means over each shared site's 24 nearest atoms."], "structure": {"cell": {"a": 4.106}, "sites": [[{"Y": 0.75, "La": 0.25}, "1a", 0, 0, 0], ["B", "6f", 0.1992, 0.5, 0.5]], "relaxed_in": "r²SCAN", "starting_structure": "one between the relaxed YB6 and LaB6, both begun in the structure of YB6, which is a calculated one from the Materials Project"}, "values": {"mixing_energy_meV_per_atom": 1.2, "interaction_parameter_eV_per_shared_site": 0.045, "formation_energy_eV_per_atom": -0.503, "density_g_per_cm3": 3.99, "volume_Å3_per_atom": 9.89, "volume_above_vegards_law_percent": 0.0, "mean_nearest_neighbour_distances_Å": {"Y–B": 3.01, "La–B": 3.03}}, "ground_state": {"method": "r²SCAN", "program": "dft", "energy_above_hull_meV_per_atom": 11}, "notes_on_the_results": {"notes": ["Among measured and predicted phases the hull is of YB4 (P4/mbm), YB12 (Fm-3m) and LaB6 (Pm-3m), and lies 10 meV per atom below the end members in this structure, from which the mixing energy is taken.", "The mixing energy takes the end members on the cell's own k-points, and would be 1.5 meV per atom with them on their usual meshes. In our tests on small cells of metals, the k-points left errors of up to 4 meV per atom in the mixing energy.", "The structure is the supercell's average, in YB6's symmetry, and the atoms lie up to 0.02 Å from its sites. A learned potential took the relaxation's first steps, and DFT finished it.", "The formation energy is relative to hcp Y (ferromagnetic in r²SCAN, unlike the real metal; the moments lower that metal by about 40 meV per Y atom), double hcp La and α-rhombohedral B.", "Another structure of this formula, one built by analogy with a form of LaCe₃B₂₄, in space group P4/mmm, lies 1 meV per atom below the crystal, which counts as a tie, and has nearly the same volume."]}, "run_times": {"this_property": ["r²SCAN single point, 4 runs (7 atoms): from 3 s (500 k-points, light settings) to 4 s (500 k-points, spin-polarised, light settings) on 4 vCPUs (AMD EPYC), summing to 15 s.", "r²SCAN relaxation (7 atoms, 9×9×9 k-mesh, 6 steps): 5 s on 4 vCPUs (AMD EPYC).", "r²SCAN single point with band energies (7 atoms, 686 k-points, bands at 140 k-points): 4 s on 4 vCPUs (AMD EPYC).", "The learned potential PET-MAD, first guess at the structure, which DFT may not use (7 atoms): 13 s on 4 vCPUs (AMD EPYC).", "r²SCAN single point, 6 runs (7 atoms): from 4 s (128 k-points, spin-polarised) to 6 s (12×12×12 k-mesh) on 4 vCPUs (AMD EPYC), summing to 29 s.", "r²SCAN single point (112 atoms, 108 k-points): 3.1 min on 16 vCPUs (AMD EPYC).", "r²SCAN relaxation (7 atoms, 500 k-points, 6 steps): 6 s on 4 vCPUs (AMD EPYC).", "r²SCAN relaxation (112 atoms, 60 k-points, 4 steps): 3.2 min on 16 vCPUs (AMD EPYC).", "r²SCAN single point with band energies (7 atoms, 686 k-points, bands at 118 k-points): 7 s on 4 vCPUs (AMD EPYC).", "The learned potential PET-MAD, relaxations of the shaken end members, with the choice of their supercell (112 atoms): 68 s on 4 vCPUs (AMD EPYC).", "icet and the learned potential PET-MAD, search for a special quasirandom structure, and its relaxation to start DFT from (112 atoms): 56 s on 4 vCPUs (AMD EPYC).", "Together these used 1.9 vCPU-hours.", "Its runs, timed or not, include those on its pure end members."]}}